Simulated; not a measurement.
{"material": "Pm-3m NdZn(110) on Pm-3m TmMg(110)", "family": "joints between two conductors", "design": {"substrate": "TmMg", "film": "NdZn", "fit": 1}, "method": "One abrupt interface between two stoichiometric slabs in vacuum, at 0 K, with the film strained to the substrate. Indices are on the axes of each space group's standard setting. Each crystal was relaxed beforehand in r²SCAN+rVV10 in VASP. The learned potential PET-MAD ranked its faces and endings, and with D3 chose the arrangement, and but for magnetic metals and some other magnets set the film's thinning and inner displacements and each slab's far face, which DFT holds as they are. r²SCAN+rVV10 in our DFT code (PAW, 480 eV, dipole correction) relaxed up to 6 Å on each side of the interface, and the same atoms of each slab alone, for up to three pairs of endings. The values are those of the pair with the highest work of separation less the cost of its two cuts, which is the potential's less what the bare slabs gain in DFT.", "check_against_measurements": {"summary": "The works were compared with published values for 30 pairs. The 6 pairs of solid elements, whose values rest on estimated surface energies, were 0.27 J/m² off (root mean square), but the 24 of a metal on a carbide, nitride or boride, mostly measured as liquid drops and then raised by 28% (the median by which the solid metals' calculated surface energies exceed their liquids' measured surface tensions), were 1.3 J/m² too high on average, and their differences hardly beat predicting none (1.15 against 1.26 J/m²). The work functions of 41 faces, nearly all of elements, were 0.31 eV off, and 0.11 eV too low on average. Works between other compounds, and the distance, are unchecked. About a fifth of the library was added after this comparison: most of its magnets, ordered alloys and semimetals, every crystal of over 24 atoms, and those with Pr, Nd or a noble gas.", "properties": {"work of separation": {"bar": "missed, with an error in a change of 1.18 J/m², against a bar of 0.45 and 1.44 for predicting no change", "least_change_taken_as_resolved": "1.45 J/m²"}, "contact potential": {"bar": "missed, with an error in a change of 0.41 eV, against a bar of 0.30 and 0.82 for predicting no change", "least_change_taken_as_resolved": "0.45 eV"}}}, "known_limit": "Where our DFT code holds a lanthanide's 4f shell in the core, it uses pslibrary's PAW files with an added f projector. That projector was set by agreement with VASP, so a repeat in VASP isn't wholly independent.", "warnings": ["The 4f electrons of Nd and Tm are held in the core, as for a trivalent atom, by pslibrary's PAW files with an added f projector that was set by agreement with VASP.", "Nothing tests how far the two crystals would react in time, or whether this interface could be grown. Other faces, endings or oxygen contents can give very different values."], "substrate": {"formula": "TmMg", "space_group": "Pm-3m", "lattice_lengths_A": [3.736, 3.736, 3.736], "face": "(110)", "cells_in_the_ending": 1, "outer_planes_before_relaxing": "TmMg, TmMg at 2.6 Å", "on_the_relaxed_bare_face": "each element's outermost atom lies at a depth of 0.0 Å for Mg and 0.3 Å for Tm", "bare_work_function_eV": 3.83}, "film": {"formula": "NdZn", "space_group": "Pm-3m", "lattice_lengths_A": [3.652, 3.652, 3.652], "face": "(110)", "cells_in_the_ending": 1, "outer_planes_before_relaxing": "NdZn, NdZn at 2.6 Å", "on_the_relaxed_bare_face": "each element's outermost atom lies at a depth of 0.0 Å for Nd and 0.1 Å for Zn", "note": "The lattice lengths are the unstrained crystal's, and the bare levels the strained film's.", "bare_work_function_eV": 3.33}, "fit": "2 cells of NdZn(110) on 2 of TmMg(110), with [1-1-1] along [1-11], in 39.5 Å² and 40 atoms; the film is strained by +2.3% and +2.3% in the plane and −2.2% along its normal", "values": {"work_of_separation_J_per_m2": 2.29, "shortest_distance_across_A": 2.97, "contact_potential_eV": -0.5}, "standard_errors": {}, "definitions": {"work_of_separation_J_per_m2": "The energy to part the interface into two relaxed slabs, with the film still strained.", "shortest_distance_across_A": "The shortest distance between an atom of the substrate and one of the film.", "contact_potential_eV": "The film's work function less the substrate's, on the bare faces that join."}, "search": ["the learned potential PET-MAD, with D3's dispersion, relaxed 32 placings, and has a work of separation of 2.18 J/m² for this one", "TmMg ends, before relaxing and in one cell of its face, in TmMg, TmMg at 2.6 Å", "NdZn ends, before relaxing and in one cell of its face, in NdZn, NdZn at 2.6 Å", "the potential has no spin, and was given Y in place of Tm and La in place of Nd"], "other_endings": [], "bonding": "shortest distance across 2.97 Å (Zn–Tm, the film's atom first); contacts within 1.17 times their covalent radii and 0.7 Å of both atoms' shortest: Zn–Tm 10.1 per nm² at 2.97 Å, Nd–Mg 10.1 per nm² at 3.34 Å", "structure": {"cell_A": [[3.736, 5.284, 0.0], [-3.736, 5.284, 0.0], [0.0, 0.0, 38.4]], "symbols": "Tm Mg Tm Mg Tm Mg Tm Mg Tm Mg Tm Mg Tm Mg Tm Mg Tm Mg Tm Mg Nd Zn Nd Zn Nd Zn Nd Zn Nd Zn Nd Zn Nd Zn Nd Zn Nd Zn Nd Zn", "substrate_atoms": 20, "positions_from_the_learned_potential_A": [[-0.0, 10.56, 7.38], [-1.87, 7.92, 7.23], [-0.0, 2.64, 9.93], [-1.87, 5.28, 10.01], [0.0, 0.0, 12.67], [1.87, 2.64, 12.67], [0.0, 2.64, 15.35], [-1.87, 5.28, 15.37], [-3.73, 5.29, 18.09], [1.87, 2.65, 18.03], [-0.0, 5.27, 7.38], [1.87, 7.92, 7.23], [-0.0, 7.92, 9.93], [1.87, 5.28, 10.01], [-0.0, 5.28, 12.67], [1.87, 7.93, 12.67], [-0.0, 7.92, 15.35], [1.87, 5.28, 15.37], [-0.01, 5.28, 18.08], [-1.87, 2.64, 18.02], [-0.02, 2.61, 31.17], [-1.89, 5.25, 31.0], [-0.02, 5.26, 28.46], [1.85, 7.91, 28.66], [-0.02, 2.62, 25.91], [-1.89, 5.26, 25.91], [-0.04, 5.26, 23.23], [1.85, 7.9, 23.41], [0.0, 2.63, 20.85], [-1.85, 5.28, 20.43], [-0.02, 7.89, 31.17], [1.85, 5.25, 31.0], [3.71, 5.26, 28.46], [1.85, 2.63, 28.66], [-0.02, 7.9, 25.91], [1.84, 5.26, 25.91], [3.7, 5.26, 23.23], [1.85, 2.62, 23.4], [0.01, 7.92, 20.85], [1.86, 5.28, 20.42]], "relaxed_positions_A": [[-0.0, 10.56, 7.38], [-1.87, 7.92, 7.23], [-0.0, 2.64, 9.93], [-1.87, 5.28, 10.01], [0.0, 0.0, 12.67], [1.87, 2.64, 12.67], [-0.0, 2.64, 15.33], [-1.87, 5.28, 15.36], [-3.74, 5.28, 18.07], [1.87, 2.64, 17.93], [-0.0, 5.27, 7.38], [1.87, 7.92, 7.23], [-0.0, 7.92, 9.93], [1.87, 5.28, 10.01], [0.0, 5.28, 12.67], [1.87, 7.93, 12.67], [-0.0, 7.92, 15.33], [1.87, 5.28, 15.36], [-0.0, 5.28, 18.07], [-1.87, 2.64, 17.93], [-0.01, 2.62, 30.94], [-1.87, 5.26, 30.78], [-0.0, 5.27, 28.23], [1.87, 7.92, 28.43], [-0.0, 2.63, 25.68], [-1.87, 5.27, 25.68], [-0.01, 5.27, 23.08], [1.86, 7.92, 23.2], [-0.0, 2.63, 20.7], [-1.87, 5.27, 20.38], [-0.01, 7.9, 30.94], [1.87, 5.26, 30.78], [3.73, 5.27, 28.23], [1.87, 2.64, 28.43], [-0.0, 7.92, 25.68], [1.86, 5.27, 25.68], [3.73, 5.27, 23.08], [1.86, 2.63, 23.2], [-0.0, 7.92, 20.7], [1.86, 5.27, 20.38]], "largest_force_eV_per_A": 0.018}, "run_times": ["structure search with the learned potential PET-MAD and D3 (40 atoms): 91 s on 16 vCPUs (AMD EPYC).", "r²SCAN+rVV10 relaxation of a slab in our DFT code, 3 runs (20 to 40 atoms): 68 to 121 s each on 16 vCPUs (AMD EPYC, Intel Xeon).", "r²SCAN+rVV10 single point of a slab in our DFT code, 3 runs (20 to 40 atoms): 24 to 80 s each on 16 vCPUs (AMD EPYC)."]}